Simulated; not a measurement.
{"formula": "BaZnOS", "space_group": "Cmcm", "property": "relaxed structure and ground state", "method": {"name": "r²SCAN", "program": "dft", "in_general": "The crystal is relaxed with density functional theory in a plane-wave PAW code, using r²SCAN, a meta-GGA functional, with spin. DFT starts from a learned potential's guess (PET-MAD or PET-OMat) where that lies near the starting structure, and from the starting structure too where the guess goes far. A few collinear magnetic orders are tried wherever a moment survives, and the relaxation keeps the starting symmetry unless such an order lowers it. All this is at 0 K, for perfectly ordered crystals, without zero-point energy, spin–orbit coupling, a Hubbard U or long-range dispersion forces."}, "values": {"volume_Å3_per_atom": 19.53, "density_g_per_cm3": 5.33, "formation_energy_eV_per_atom": -2.054, "cohesive_energy_eV_per_atom": 4.38, "band_gap_eV": 2.69, "least_direct_gap_eV": 2.97, "magnetic_order": "none"}, "structure": {"cell": {"a": 3.954, "b": 12.904, "c": 6.124}, "sites": [["Ba", "4c", 0, 0.3926, 0.25], ["Zn", "4c", 0, 0.0971, 0.25], ["O", "4a", 0, 0, 0], ["S", "4c", 0, 0.6918, 0.25]], "relaxed_in": "r²SCAN", "starting_structure": "a measured one from the Crystallography Open Database", "before_relaxation": {"space_group": "Cmcm", "cell": {"a": 3.962, "b": 12.854, "c": 6.117}, "sites": [["Ba", "4c", 0, 0.3921, 0.25], ["Zn", "4c", 0, 0.0978, 0.25], ["O", "4a", 0, 0, 0], ["S", "4c", 0, 0.6939, 0.25]]}}, "measured": ["Measured at 240 K: a = 3.962 Å, b = 12.854 Å and c = 6.117 Å (Broadley et al., Inorganic Chemistry, 2005; COD 4310117). The relaxed volume is 0.3% larger. In the measured cell, the relaxed fractional coordinates put every atom within 0.03 Å of its measured place."], "notes_on_the_results": {"notes": ["Relaxed BaZnOS: space group Cmcm, 8 atoms in the primitive cell, 19.53 Å³ per atom, 5.33 g/cm³", "Neighbours: Ba has 4 O at 2.86 Å and 4 S (2 at 3.25 and 2 at 3.26 Å) [1 more S at 3.86 Å]. Zn has 2 O at 1.98 Å (101° apart) and 2 S at 2.32 Å [ZnO₂S₂ tetrahedron, angles 101 to 117°]. O has 2 Zn at 1.98 Å (180° apart) and 4 Ba at 2.86 Å. S has 2 Zn at 2.32 Å (117° apart) and 4 Ba (2 at 3.25 and 2 at 3.26 Å). The shortest Ba–Zn distance is 3.30 Å, Ba–Ba 3.95 Å and Zn–Zn 3.95 Å.", "Formation energy: −2.054 eV per atom, from bcc Ba (space group Im-3m), hcp Zn (space group P6_3/mmc), O₂ molecules and orthorhombic S₈ (space group Fddd).", "Magnetism: no moments survive from a start with parallel spins.", "Band gap (r²SCAN): 2.69 eV, indirect, from Γ to the zone-boundary point k = (0, 1, 0). The least direct gap is 2.97 eV, at Γ. Here k is in the reciprocal axes of the conventional cell."]}, "run_times": {"this_calculation": ["r²SCAN single point, 2 runs (8 atoms): 6 s (60 k-points, spin-polarised) and 12 s (240 k-points) on 4 vCPUs (Intel Xeon).", "r²SCAN relaxation (8 atoms, 60 k-points, 6 steps): 13 s on 4 vCPUs (Intel Xeon).", "r²SCAN single point with band energies, 2 runs (8 atoms, 60 k-points): 10 s (bands at 8 k-points) and 18 s (bands at 83 k-points) on 4 vCPUs (Intel Xeon).", "Together these used 3.9 vCPU-minutes."]}}